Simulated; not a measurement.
{"formula": "Bi2GeS4", "space_group": "Pnma", "property": "infrared spectrum", "method": {"name": "r²SCAN+rVV10, from the harmonic vibrations at Γ and the Born charges, with the response to a field in r²SCAN", "program": "dft", "known_error": "In our tests of r²SCAN on 200 measured infrared and Raman lines of 41 crystals, half of the frequencies were within 1.6% and nine in ten within 7%, soft ones worst, but no intensity was compared with a measurement."}, "notes": ["By symmetry, the optical modes are 14Ag + 7B1g + 14B2g + 7B3g, seen in Raman spectra alone; 13B1u + 6B2u + 13B3u, seen in infrared spectra alone; and 7Au, seen in neither.", "Only a few kinds of bond are examined in naming a mode's motion, so it may also stretch others.", "The lines are at their harmonic, transverse frequencies. Stability away from Γ wasn't calculated. Intensities are areas, averaged over directions and for a mole of the formula as it's written. A relative one has the largest as 100, and is null where symmetry forbids the line. Brackets give the direction of the field that is absorbed. Only the main shares of the kinetic energy are given.", "The values leave out spin–orbit coupling.", "The remaining notes are on the crystal's structure and ground state.", "Without spin–orbit coupling, the gap in r²SCAN+rVV10 of a compound of Pb, Bi or Po can be far wider than the real one, as it is in PbTe and Bi₂Te₃.", "With spin–orbit coupling a gap in r²SCAN+rVV10 is usually too narrow, so it needn't be nearer the real one than the gap without."], "caution": "The crystal's structure or ground state is in some doubt; see the notes after the results.", "values": {"infrared_active_lines": 32, "strongest_line_cm-1": 123, "its_intensity_km_per_mol": 1987, "total_intensity_km_per_mol": 5961, "highest_polar_longitudinal_frequency_cm-1": 315, "lines": [{"frequency_cm-1": 25, "symmetry": "Au", "relative_intensity": null, "raman_active": false, "kinetic_energy": "Bi 75%"}, {"frequency_cm-1": 28, "symmetry": "Ag", "relative_intensity": null, "raman_active": true, "kinetic_energy": "Bi 73%, S 18%"}, {"frequency_cm-1": 30, "symmetry": "B3u (∥ a)", "relative_intensity": 0, "raman_active": false, "kinetic_energy": "Bi 74%, Ge 16%"}, {"frequency_cm-1": 32, "symmetry": "B1g", "relative_intensity": null, "raman_active": true, "kinetic_energy": "Ge 68%, Bi 19%"}, {"frequency_cm-1": 32, "symmetry": "B3u (∥ a)", "relative_intensity": 0, "raman_active": false, "kinetic_energy": "Bi 79%"}, {"frequency_cm-1": 35, "symmetry": "Au", "relative_intensity": null, "raman_active": false, "kinetic_energy": "Bi 84%"}, {"frequency_cm-1": 35, "symmetry": "B1u (∥ c)", "relative_intensity": 2, "raman_active": false, "kinetic_energy": "Bi 87%"}, {"frequency_cm-1": 35, "symmetry": "B2u (∥ b)", "relative_intensity": 0, "raman_active": false, "kinetic_energy": "Bi 90%"}, {"frequency_cm-1": 37, "symmetry": "B3g", "relative_intensity": null, "raman_active": true, "kinetic_energy": "Ge 75%"}, {"frequency_cm-1": 41, "symmetry": "B2g", "relative_intensity": null, "raman_active": true, "kinetic_energy": "Bi 92%"}, {"frequency_cm-1": 50, "symmetry": "B2u (∥ b)", "relative_intensity": 3, "raman_active": false, "kinetic_energy": "Ge 82%"}, {"frequency_cm-1": 50, "symmetry": "B3g", "relative_intensity": null, "raman_active": true, "kinetic_energy": "Bi 95%"}, {"frequency_cm-1": 50, "symmetry": "B1u (∥ c)", "relative_intensity": 0, "raman_active": false, "kinetic_energy": "Bi 66%, Ge 20%"}, {"frequency_cm-1": 51, "symmetry": "B1g", "relative_intensity": null, "raman_active": true, "kinetic_energy": "Bi 94%"}, {"frequency_cm-1": 53, "symmetry": "Ag", "relative_intensity": null, "raman_active": true, "kinetic_energy": "Bi 65%, Ge 25%"}, {"frequency_cm-1": 53, "symmetry": "Au", "relative_intensity": null, "raman_active": false, "kinetic_energy": "Ge 75%, Bi 19%"}, {"frequency_cm-1": 56, "symmetry": "B1g", "relative_intensity": null, "raman_active": true, "kinetic_energy": "Bi 74%, Ge 23%"}, {"frequency_cm-1": 56, "symmetry": "B3g", "relative_intensity": null, "raman_active": true, "kinetic_energy": "Bi 80%, Ge 15%"}, {"frequency_cm-1": 59, "symmetry": "B2g", "relative_intensity": null, "raman_active": true, "kinetic_energy": "Ge 43%, Bi 37%, S 20%"}, {"frequency_cm-1": 62, "symmetry": "Ag", "relative_intensity": null, "raman_active": true, "kinetic_energy": "Bi 43%, Ge 39%, S 18%"}, {"frequency_cm-1": 66, "symmetry": "B3u (∥ a)", "relative_intensity": 2, "raman_active": false, "kinetic_energy": "Bi 68%, S 17%"}, {"frequency_cm-1": 66, "symmetry": "B1u (∥ c)", "relative_intensity": 0, "raman_active": false, "kinetic_energy": "Bi 70%, S 17%"}, {"frequency_cm-1": 73, "symmetry": "B2g", "relative_intensity": null, "raman_active": true, "kinetic_energy": "Bi 61%, Ge 29%"}, {"frequency_cm-1": 79, "symmetry": "B2g", "relative_intensity": null, "raman_active": true, "kinetic_energy": "Bi 62%, S 22%, Ge 16%"}, {"frequency_cm-1": 87, "symmetry": "Ag", "relative_intensity": null, "raman_active": true, "kinetic_energy": "Bi 68%, Ge 18%"}, {"frequency_cm-1": 88, "symmetry": "B1u (∥ c)", "relative_intensity": 10, "raman_active": false, "kinetic_energy": "Ge 43%, Bi 31%, S 26%"}, {"frequency_cm-1": 88, "symmetry": "B3u (∥ a)", "relative_intensity": 0, "raman_active": false, "kinetic_energy": "S 37%, Bi 32%, Ge 31%"}, {"frequency_cm-1": 97, "symmetry": "Ag", "relative_intensity": null, "raman_active": true, "kinetic_energy": "Bi 67%, S 19%"}, {"frequency_cm-1": 100, "symmetry": "B2g", "relative_intensity": null, "raman_active": true, "kinetic_energy": "Bi 58%, Ge 25%, S 17%"}, {"frequency_cm-1": 106, "symmetry": "B1u (∥ c)", "relative_intensity": 33, "raman_active": false, "kinetic_energy": "S 37%, Ge 33%, Bi 30%"}, {"frequency_cm-1": 115, "symmetry": "B3u (∥ a)", "relative_intensity": 2, "raman_active": false, "kinetic_energy": "Ge 57%, Bi 23%, S 20%"}, {"frequency_cm-1": 117, "symmetry": "Au", "relative_intensity": null, "raman_active": false, "kinetic_energy": "S 88%"}, {"frequency_cm-1": 122, "symmetry": "B2g", "relative_intensity": null, "raman_active": true, "kinetic_energy": "Bi 51%, Ge 32%, S 17%"}, {"frequency_cm-1": 123, "symmetry": "B2u (∥ b)", "relative_intensity": 100, "raman_active": false, "kinetic_energy": "S 80%, Bi 16%"}, {"frequency_cm-1": 125, "symmetry": "Ag", "relative_intensity": null, "raman_active": true, "kinetic_energy": "Bi 52%, Ge 30%, S 18%"}, {"frequency_cm-1": 126, "symmetry": "B1u (∥ c)", "relative_intensity": 58, "raman_active": false, "kinetic_energy": "S 71%, Ge 20%"}, {"frequency_cm-1": 140, "symmetry": "B1g", "relative_intensity": null, "raman_active": true, "kinetic_energy": "S 96%", "motion": "stretches Ge–S"}, {"frequency_cm-1": 145, "symmetry": "Ag", "relative_intensity": null, "raman_active": true, "kinetic_energy": "S 77%, Ge 19%"}, {"frequency_cm-1": 148, "symmetry": "B3g", "relative_intensity": null, "raman_active": true, "kinetic_energy": "S 91%", "motion": "stretches Ge–S"}, {"frequency_cm-1": 152, "symmetry": "B2g", "relative_intensity": null, "raman_active": true, "kinetic_energy": "S 92%"}, {"frequency_cm-1": 156, "symmetry": "B3g", "relative_intensity": null, "raman_active": true, "kinetic_energy": "S 93%"}, {"frequency_cm-1": 160, "symmetry": "B1g", "relative_intensity": null, "raman_active": true, "kinetic_energy": "S 89%"}, {"frequency_cm-1": 160, "symmetry": "B3u (∥ a)", "relative_intensity": 27, "raman_active": false, "kinetic_energy": "S 85%"}, {"frequency_cm-1": 165, "symmetry": "B2u (∥ b)", "relative_intensity": 0, "raman_active": false, "kinetic_energy": "S 93%"}, {"frequency_cm-1": 171, "symmetry": "B3u (∥ a)", "relative_intensity": 0, "raman_active": false, "kinetic_energy": "S 81%"}, {"frequency_cm-1": 172, "symmetry": "B2g", "relative_intensity": null, "raman_active": true, "kinetic_energy": "S 79%"}, {"frequency_cm-1": 172, "symmetry": "Au", "relative_intensity": null, "raman_active": false, "kinetic_energy": "S 92%"}, {"frequency_cm-1": 179, "symmetry": "B1u (∥ c)", "relative_intensity": 15, "raman_active": false, "kinetic_energy": "S 78%"}, {"frequency_cm-1": 183, "symmetry": "Ag", "relative_intensity": null, "raman_active": true, "kinetic_energy": "S 88%"}, {"frequency_cm-1": 196, "symmetry": "B1u (∥ c)", "relative_intensity": 1, "raman_active": false, "kinetic_energy": "S 85%"}, {"frequency_cm-1": 199, "symmetry": "B3u (∥ a)", "relative_intensity": 14, "raman_active": false, "kinetic_energy": "S 78%"}, {"frequency_cm-1": 212, "symmetry": "B2u (∥ b)", "relative_intensity": 5, "raman_active": false, "kinetic_energy": "S 96%"}, {"frequency_cm-1": 213, "symmetry": "Au", "relative_intensity": null, "raman_active": false, "kinetic_energy": "S 94%"}, {"frequency_cm-1": 213, "symmetry": "Ag", "relative_intensity": null, "raman_active": true, "kinetic_energy": "S 87%"}, {"frequency_cm-1": 215, "symmetry": "B1u (∥ c)", "relative_intensity": 1, "raman_active": false, "kinetic_energy": "S 89%"}, {"frequency_cm-1": 216, "symmetry": "B1g", "relative_intensity": null, "raman_active": true, "kinetic_energy": "S 98%"}, {"frequency_cm-1": 217, "symmetry": "B3g", "relative_intensity": null, "raman_active": true, "kinetic_energy": "S 99%"}, {"frequency_cm-1": 217, "symmetry": "B2g", "relative_intensity": null, "raman_active": true, "kinetic_energy": "S 89%"}, {"frequency_cm-1": 217, "symmetry": "Au", "relative_intensity": null, "raman_active": false, "kinetic_energy": "S 98%"}, {"frequency_cm-1": 220, "symmetry": "B2u (∥ b)", "relative_intensity": 2, "raman_active": false, "kinetic_energy": "S 96%"}, {"frequency_cm-1": 228, "symmetry": "B3g", "relative_intensity": null, "raman_active": true, "kinetic_energy": "S 96%"}, {"frequency_cm-1": 230, "symmetry": "B1g", "relative_intensity": null, "raman_active": true, "kinetic_energy": "S 96%"}, {"frequency_cm-1": 230, "symmetry": "Ag", "relative_intensity": null, "raman_active": true, "kinetic_energy": "S 96%"}, {"frequency_cm-1": 233, "symmetry": "B2g", "relative_intensity": null, "raman_active": true, "kinetic_energy": "S 98%"}, {"frequency_cm-1": 233, "symmetry": "B3u (∥ a)", "relative_intensity": 3, "raman_active": false, "kinetic_energy": "S 91%"}, {"frequency_cm-1": 241, "symmetry": "Ag", "relative_intensity": null, "raman_active": true, "kinetic_energy": "S 94%"}, {"frequency_cm-1": 253, "symmetry": "B3u (∥ a)", "relative_intensity": 2, "raman_active": false, "kinetic_energy": "S 90%"}, {"frequency_cm-1": 257, "symmetry": "B3u (∥ a)", "relative_intensity": 5, "raman_active": false, "kinetic_energy": "S 84%"}, {"frequency_cm-1": 257, "symmetry": "B1u (∥ c)", "relative_intensity": 1, "raman_active": false, "kinetic_energy": "S 90%"}, {"frequency_cm-1": 258, "symmetry": "B2g", "relative_intensity": null, "raman_active": true, "kinetic_energy": "S 89%"}, {"frequency_cm-1": 263, "symmetry": "Ag", "relative_intensity": null, "raman_active": true, "kinetic_energy": "S 90%"}, {"frequency_cm-1": 267, "symmetry": "B1u (∥ c)", "relative_intensity": 3, "raman_active": false, "kinetic_energy": "S 93%"}, {"frequency_cm-1": 271, "symmetry": "Ag", "relative_intensity": null, "raman_active": true, "kinetic_energy": "S 78%, Ge 19%"}, {"frequency_cm-1": 271, "symmetry": "B2g", "relative_intensity": null, "raman_active": true, "kinetic_energy": "S 91%"}, {"frequency_cm-1": 287, "symmetry": "B1u (∥ c)", "relative_intensity": 0, "raman_active": false, "kinetic_energy": "S 84%"}, {"frequency_cm-1": 289, "symmetry": "B3u (∥ a)", "relative_intensity": 0, "raman_active": false, "kinetic_energy": "S 87%"}, {"frequency_cm-1": 293, "symmetry": "B2g", "relative_intensity": null, "raman_active": true, "kinetic_energy": "S 85%"}, {"frequency_cm-1": 304, "symmetry": "B3u (∥ a)", "relative_intensity": 6, "raman_active": false, "kinetic_energy": "S 88%", "motion": "stretches Ge–S"}, {"frequency_cm-1": 306, "symmetry": "B2g", "relative_intensity": null, "raman_active": true, "kinetic_energy": "S 84%", "motion": "stretches Ge–S"}, {"frequency_cm-1": 308, "symmetry": "Ag", "relative_intensity": null, "raman_active": true, "kinetic_energy": "S 92%"}, {"frequency_cm-1": 315, "symmetry": "B1u (∥ c)", "relative_intensity": 0, "raman_active": false, "kinetic_energy": "S 85%", "motion": "stretches Ge–S"}]}, "structure": {"cell": {"a": 11.921, "b": 3.934, "c": 14.656}, "sites": [["Bi", "4c", 0.0642, 0.25, 0.1026], ["Bi", "4c", 0.0893, 0.25, 0.5978], ["Ge", "4c", 0.2247, 0.25, 0.8226], ["S", "4c", 0.0309, 0.25, 0.7844], ["S", "4c", 0.0602, 0.25, 0.408], ["S", "4c", 0.2569, 0.25, 0.2104], ["S", "4c", 0.3509, 0.25, 0.4867]], "relaxed_in": "r²SCAN+rVV10", "starting_structure": "a guess, made by putting other elements into another crystal's structure, and relaxing or resizing it with learned potentials"}, "ground_state": {"method": "r²SCAN+rVV10", "program": "dft", "energy_above_hull_meV_per_atom": 60, "magnetic_order": "none"}, "notes_on_the_results": {"notes": ["The Born charges, as means over directions and each element's atoms, are 5.23 for Bi, 3.13 for Ge and −3.40 for S. A line's dipole needn't follow from the mean Born charges, since their principal values run from 3.04 to 6.95 for Bi, from 2.04 to 4.09 for Ge and from −5.24 to −1.13 for S.", "The remaining notes are on the crystal's structure and ground state.", "The ground state's band edges weren't searched for again with spin–orbit coupling, so its gap with that may be too wide."]}, "run_times": {"this_property": ["r²SCAN+rVV10 finite-difference Γ-point phonons with their ground state (28 atoms, 40 k-points): 6.7 min on 16 vCPUs (Intel Xeon).", "r²SCAN DFPT permittivity and Born charges with their ground state (28 atoms, 40 k-points, 132-point k-mesh for the density and further k-points of its own for the field's response): 5.3 min on 16 vCPUs (AMD EPYC).", "Together these used 3.2 vCPU-hours."]}}